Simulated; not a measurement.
{"formula": "V6AlGe", "space_group": "Pm-3", "property": "Bader charges", "method": {"name": "r²SCAN, with Bader's analysis of the density", "program": "our DFT code", "known_error": "In our tests on over 100 crystals, our DFT code's and VASP's mean charges of an element differed by 0.01 e in the median, and by about 0.3 e at most, in perchlorates, where our DFT code's match a calculation with all the electrons."}, "notes": ["A Bader charge is not an oxidation state: in a salt it's usually smaller, and in an alloy it also counts how the atoms share the space.", "Our own script averages the atoms' charges, and gives any maximum of the density on a bond between two like atoms of a non-metal or metalloid to those atoms.", "Electrons between the atoms, as in an electride, count as an atom's unless the density has a maximum there."], "caution": "The crystal's structure or ground state is in some doubt; see the notes after the results.", "structure": {"cell": {"a": 4.759}, "sites": [["V", "6f", 0.2499, 0, 0.5], ["Al", "1a", 0, 0, 0], ["Ge", "1b", 0.5, 0.5, 0.5]], "relaxed_in": "r²SCAN", "starting_structure": "a calculated one from the Materials Project"}, "values": {"mean_charges_e": {"V": 0.29, "Al": -0.3, "Ge": -1.43}, "mean_basin_volumes_Å3": {"V": 12.5, "Al": 14.0, "Ge": 18.6}}, "ground_state": {"method": "r²SCAN", "program": "our DFT code", "energy_above_hull_meV_per_atom": 53, "magnetic_order": "ferromagnetic", "kind_of_order_is_decided_in_this_method": false}, "notes_on_the_results": {"notes": ["The remaining notes are on the crystal's structure and ground state.", "The magnetic order is undecided, since the lowest states are too close to rank with confidence. DFT often gives a metal weak moments that the real one lacks, so this one's may not be real."]}, "run_times": {"this_property": ["Our DFT code, r²SCAN single point with Bader charges (8 atoms, 864 k-points, spin-polarised): 39 s on 4 vCPUs (AMD EPYC)."]}}